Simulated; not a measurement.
{"formula": "Tl2Np2O7", "space_group": "C2/m", "property": "relaxed structure and formation energy", "method": {"name": "r²SCAN", "program": "dft", "known_error": "On compounds of Pa to Cm in our tests, with or without rVV10, it missed over 50 measured formation enthalpies by 0.07 to 0.08 eV per atom and 147 volumes by 2.2% on average."}, "notes": ["A learned potential took the relaxation's first steps, and DFT finished it. No distortion of lower symmetry was looked for, except any that an order of spins or orbitals brings, so the crystal may be unstable against one.", "The values with spin–orbit coupling rest on a further run, with no atom moved and the spins started along c. All the others leave it out. With Pa to Cm we haven't tested the coupling's effect on the formation energy against measurement, and it can differ much between functionals and between programs.", "The hull is built from a list of measured and predicted phases of these elements, in the same method. Most of those were relaxed by a learned potential and then loosely by DFT, which in a few left the potential's cell as it was.", "In our tests the cohesive energies of Th to Cm missed by up to 1 eV per atom.", "Without spin–orbit coupling, which lowers free atoms of Tl, Pb, Bi and Po, the cohesive energy is too high.", "A label such as O1 counts that element's sites, in the structure's order.", "The formation energy is relative to hcp Tl, α-Np and O₂ molecules.", "A partly filled 5f shell has several states in r²SCAN, and a calculation can end in one that is up to 0.1 eV per atom above the lowest, with another gap and another ranking of the magnetic orders.", "The moments on neptunium are the spins alone, without the orbital moment, which opposes the spin and is usually as large or larger. The real moments on neptunium, and their order, may be quite different, or they may vanish.", "Neptunium has no stable isotope, so this crystal is radioactive.", "Its two gaps alone don't show whether spin–orbit coupling has inverted the bands.", "With spin–orbit coupling a gap in r²SCAN is usually too narrow, unless the bands are inverted, so it needn't be nearer the real one than the gap without.", "r²SCAN can choose the wrong magnetic order, or give one to a crystal that really has none."], "structure": {"cell": {"a": 14.15, "b": 4.355, "c": 6.796, "beta": 111.45}, "sites": [["Tl", "4i", 0.3884, 0, 0.555], ["Np", "4i", 0.1492, 0, 0.9965], ["O", "2a", 0, 0, 0], ["O", "4i", 0.101, 0, 0.7078], ["O", "4i", 0.2007, 0, 0.2899], ["O", "4i", 0.3092, 0, 0.0037]], "relaxed_in": "r²SCAN", "before_relaxation": {"source": "a calculated one, made by putting other elements into a structure from the Materials Project or the Crystallography Open Database and relaxing it with the learned potential PET-OMat", "space_group": "C2/m", "cell": {"a": 14.213, "b": 4.337, "c": 7.049, "beta": 110.45}, "sites": [["Tl", "4i", 0.3841, 0, 0.5425], ["Np", "4i", 0.1487, 0, 0.9964], ["O", "2a", 0, 0, 0], ["O", "4i", 0.1014, 0, 0.7146], ["O", "4i", 0.1975, 0, 0.2821], ["O", "4i", 0.3093, 0, 0.0032]]}}, "values": {"formation_energy_eV_per_atom": -2.451, "energy_above_hull_meV_per_atom": 33, "cohesive_energy_eV_per_atom": 5.43, "band_gap_eV": 1.06, "gap_is_direct": false, "least_direct_gap_eV": 1.2, "density_g_per_cm3": 8.48, "volume_Å3_per_atom": 17.72, "magnetic_order": "antiferromagnetic", "kind_of_order_is_decided_in_this_method": true, "net_moment_μB_per_formula_unit": 0.0, "formation_energy_with_spin_orbit_eV_per_atom": -2.451, "band_gap_with_spin_orbit_eV": 0.66, "dimensions_of_bonding": 3, "is_polar": false, "nearest_neighbours_Å": {"Np–O": 1.83, "Tl–O": 2.61}, "neighbours": {"Tl": "5 O (1 at 2.61, 2 at 2.85 and 2 at 2.90 Å)", "Np": "6 O (2 at 1.83 to 1.86 and 4 at 2.12 to 2.26 Å, the nearest two 179° apart) [NpO₆ octahedron, uneven bonds, angles 75 to 105°]", "O1": "2 Np at 2.12 Å (180° apart)", "O2": "1 Np at 1.83 Å and 2 Tl at 2.85 Å", "O3": "1 Np at 1.86 Å and 3 Tl (1 at 2.61 and 2 at 2.90 Å)", "O4": "3 Np (1 at 2.25 and 2 at 2.26 Å)"}, "shortest_distances_of_other_pairs_Å": {"Tl–Tl": 3.5, "Np–Np": 3.58, "Tl–Np": 3.94}, "lowest_mixture_of_other_formulas": [{"formula": "Tl2NpO4", "space_group": "I4/mmm", "share_of_atoms": 0.545, "formation_energy_eV_per_atom": -2.129, "structure_is_by_analogy": true}, {"formula": "TlNp6O18", "space_group": "P1", "share_of_atoms": 0.433, "formation_energy_eV_per_atom": -2.905, "structure_is_by_analogy": true}, {"formula": "Tl2O3", "space_group": "Ia-3", "share_of_atoms": 0.022, "formation_energy_eV_per_atom": -0.783, "structure_is_from": "the Materials Project"}], "energy_above_that_mixture_meV_per_atom": -15}, "notes_on_the_results": {"notes": ["Through its 5 O, Tl shares edges with 4 Tl, and corners with 5 Np. Through its 6 O, Np shares edges with 2 Np, and corners with 5 Tl and 3 Np (Np–O–Np 150 to 180°).", "The crystal lies 33 meV per atom above another structure of this formula, one built by analogy with a form of K₂Np₂O₇, in space group Imma. That structure has a formation energy of −2.484 eV per atom and 17.2 Å³ per atom, and is listed with 22 atoms in its primitive cell. On its own mesh of k-points, that structure's gap is 1.5 eV in r²SCAN (a full calculation may find another magnetic order, and a gap that differs by about 1 eV).", "The band gap is indirect, from the zone-boundary point k = (0.5, 0.5, 0) to Γ. The least direct gap lies at a point near k = (0, 0.09, 0). r²SCAN puts the filled 5f levels of neptunium too high and the empty ones too low, so the real gap may be much wider than r²SCAN's, as it was by 1.5 to 2 eV in our tests of three dioxides. Here k is in the reciprocal axes of the conventional cell."]}, "run_times": {"relaxation_and_ground_state": ["r²SCAN single point, 7 runs (11 atoms): from 21 s (120 k-points, light settings) to 71 s (120 k-points, spin-polarised, light settings) on 4 vCPUs (Intel Xeon), summing to 6.1 min.", "r²SCAN single point, 23 runs (spin-polarised): from 11 s to 1.7 min (both of those: 22 atoms, 60 k-points, light settings) on 16 vCPUs, summing to 15 min.", "r²SCAN relaxation, 3 runs (11 atoms, spin-polarised): from 43 s (225 k-points, 2 steps) to 2.5 min (225 k-points, 4 steps) on 16 vCPUs, summing to 4.4 min.", "r²SCAN single point with band energies, 2 runs (11 atoms, 225 k-points, spin-polarised): 56 s (bands at 59 k-points) and 75 s (bands at 111 k-points) on 16 vCPUs (Intel Xeon).", "r²SCAN single point with band energies (11 atoms, 36 k-points, bands at 12 k-points, spin-polarised): 63 s on 4 vCPUs (Intel Xeon).", "r²SCAN+SOC single point with band energies, 2 runs (11 atoms, 36 k-points): 46 s (bands at 12 k-points) and 9.1 min (with a search for the band edges over many further k-points) on 16 vCPUs (Intel Xeon).", "Together these used 8.8 vCPU-hours."]}}